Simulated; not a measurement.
{"film": "amorphous TiO₂", "guest": "Bi", "method": "Plane-wave PAW DFT in our DFT code, at Γ, in fixed periodic cells with one added atom of the guest. Many starts were proposed by a learned potential, and r²SCAN found every structure here, with a cutoff of 330 eV, coarse grids and a held total spin. Energies are single points at those structures, with a free spin and the program's search for lower electronic states, in r²SCAN, r²SCAN+rVV10 and PBEsol at 570 eV, and in HSE06 and DD-PBE0 at 510 eV. (The cutoffs are smooth, and the program's warnings quote their upper ends, 10% higher.) Another method may prefer another site, spin or path than r²SCAN's. DD-PBE0 is PBE0 with 1/ε∞ of exact exchange, here 0.18. A full shell with a wide gap was tested for a magnetic state only in r²SCAN. There is no spin–orbit coupling, and no thermal or zero-point term. A cell's highest filled and lowest empty Kohn–Sham levels are given where they lie at the guest, shifted for its images, which can put them outside the gap.", "cells": "The film is modelled by 6 periodic cells, with no surface, which were chosen from 8 for a low energy and a wide gap. First the learned potential PET-MAD-S 1.6 quenched them from the melt at a median rate of about 50 K/ps, with springs to keep hot anions from pairing. r²SCAN, in an earlier build of our DFT code, then aged each by keeping whichever of over 100 local disturbances lowered it, and r²SCAN+rVV10 relaxed it to zero stress. This record uses 3 of them.", "check_against_measurements": "We found no measured energy of solution or charge level to check these against. Ten ions' bonds in silica, two silicate glasses and As₂Se₃ were a mean of 3.7% from those in X-ray absorption, and mostly too long, which missed our mark of 3%. The measured ions have compensating charges nearby, which these lack, and six are in a glass of another composition.", "known_errors": "Cells scatter by a median 0.14 eV, and in 10 trials another seed's first search moved the stablest energy by a mean of 0.15 eV (each about 6% of a typical one), and at worst by 0.65 eV. In cells four times as large, 9 energies at charge +1 moved by a mean of 0.02 eV (about 1%), 16 at +2 by 0.10 eV (2%), and 10 at higher charges by 0.25 eV (5%), and at worst by 0.53 eV. About a tenth of charged sites have a potential that is centred away from the guest, and can be further off. VASP's r²SCAN, at the same structures, differed from 21 energies of solution by a mean of 0.04 eV (1.5%). A search twice as hard found a site over 0.1 eV lower for 16 of 81 charges, and ended that much higher for 3. Real films have rarer and deeper sites, and other defects, than a few small cells do, and their density may differ.", "film_alone": {"atoms_in_a_cell": {"O": 72, "Ti": 36}, "density_g_per_cm3": 3.83, "r²SCAN_permittivity_at_Γ_as_a_median_of_three_cells": {"static": 33.0, "optical": 5.44}, "gap_at_Γ_eV": {"r²SCAN": 3.01, "r²SCAN+rVV10": 3.01, "PBEsol": 2.63, "HSE06": 4.2, "DD-PBE0": 4.3}}, "definitions": "An energy of solution is that of moving one atom from its own crystal (rhombohedral Bi, relaxed in each semilocal method on a dense mesh), or from the vacuum, to the lowest site found in a cell. Any electrons go to or from the middle of that method's gap. A real contact sets another Fermi level, and each eV higher adds the charge × 1 eV, so a negative energy needn't mean that the metal dissolves. A charge is the whole cell's, and needn't be the guest's oxidation state. Its images are corrected by Kumagai and Oba's scheme. Charges from −1 to +5 were tried. A learned potential relaxed over 100 starts in a cell, in its voids and its bonds, and at each charge r²SCAN relaxed the lowest few and some others. In cell 1 r²SCAN also started from low sites found there for Pb, Rh and Sc. In cell 2 r²SCAN also started from low sites found there for Y, Sc and In. In cell 3 r²SCAN also started from low sites found there for Pb, Sc and Au. The guest replaces no atom, so a slow reaction with the film could end lower. A charge has values only if r²SCAN leaves no loose electron, hole or spin in the film in at least half of the cells, though the film's own bonds may take up or give a pair of electrons. A level under 0 or over the gap lies in a band. Two of the film's atoms count as bonded up to 0.33 Å over their covalent radii's sum, unless both are Si, Ge, B or P and they share two or more N, O or C neighbours. A bond is listed as broken or made only if their distance also changes by over 0.5 Å, and a metal's contacts with metals, Si or Ge aren't listed.", "stablest_charge_at_mid-gap": {"r²SCAN": "+3", "r²SCAN+rVV10": "+3", "PBEsol": "+3", "HSE06": "+3", "DD-PBE0": "+3"}, "its_mean_energy_of_solution_eV": {"from_its_crystal": {"r²SCAN": -2.87, "r²SCAN+rVV10": -3.16, "PBEsol": -2.73}, "from_the_free_atom": {"r²SCAN": -5.15, "r²SCAN+rVV10": -5.71, "PBEsol": -5.63, "HSE06": -5.36, "DD-PBE0": -5.19}}, "references'_moments_μB": {"the_free_atom": 3.0}, "methods_agree_on": {"the_sign_from_its_crystal": true, "the_sign_from_the_free_atom": true}, "by_charge": {"+3": {"mean_from_its_crystal_eV": {"r²SCAN": -2.87, "r²SCAN+rVV10": -3.16, "PBEsol": -2.73}, "mean_from_the_free_atom_eV": {"r²SCAN": -5.15, "r²SCAN+rVV10": -5.71, "PBEsol": -5.63, "HSE06": -5.36, "DD-PBE0": -5.19}, "r²SCAN_lowest_sites": {"cell 1": {"from_its_crystal_eV": -2.54, "charge_correction_in_that_eV": 0.16, "film's_bonds_changed": {"broken": {"Ti–O": 12}, "made": {"Ti–O": 11}}, "neighbours_Å": "O 2.24, O 2.30, O 2.31, O 2.31, O 2.37, O 2.62", "guest's_Bader_charge_e": 2.13, "cell's_moment_μB": 0, "atoms_within_3.6_Å_of_the_guest_xyz": "O -0.05 -1.18 -1.90; O 2.02 -0.02 -1.09; O 1.12 -1.96 0.49; O -1.17 -1.35 1.47; O 0.61 2.25 -0.42; O 0.26 0.90 2.44; O -2.03 1.88 -0.66; O 2.72 0.13 1.38; Ti 1.69 -1.03 -2.61; Ti 3.00 -1.42 0.05; Ti -0.81 2.91 -1.58; O -2.69 0.98 2.17"}, "cell 2": {"from_its_crystal_eV": -3.2, "charge_correction_in_that_eV": 0.05, "film's_bonds_changed": {"broken": {"Ti–O": 14}, "made": {"Ti–O": 13}}, "neighbours_Å": "O 2.19, O 2.28, O 2.40, O 2.42, O 2.45, O 2.50, O 2.60", "guest's_Bader_charge_e": 2.08, "cell's_moment_μB": 0, "atoms_within_3.6_Å_of_the_guest_xyz": "O 1.55 0.70 -1.37; O 1.38 -1.78 0.35; O 0.93 1.40 1.72; O -2.00 -1.21 -0.66; O 0.29 -1.55 -1.87; O -1.40 1.01 -1.81; O 0.17 2.58 -0.35; O -2.64 1.65 0.14; Ti 2.25 -0.87 -2.31; Ti -3.24 0.25 -0.98; Ti -1.39 -1.62 -2.65; Ti 2.09 2.53 -1.01; Ti -1.57 2.89 -1.03; O 1.78 -1.20 2.86; Ti 0.93 -3.35 -0.92"}, "cell 3": {"from_its_crystal_eV": -2.87, "charge_correction_in_that_eV": 0.36, "film's_bonds_changed": {"broken": {"Ti–O": 20}, "made": {"Ti–O": 22}}, "neighbours_Å": "O 2.29, O 2.35, O 2.37, O 2.40, O 2.41, O 2.45, O 2.61", "guest's_Bader_charge_e": 2.14, "cell's_moment_μB": 0, "atoms_within_3.6_Å_of_the_guest_xyz": "O 1.24 1.50 -1.21; O 1.63 0.35 1.65; O -1.39 -0.35 1.88; O 0.98 -2.13 -0.54; O -1.14 0.61 -2.04; O -1.28 1.98 0.67; O -1.47 -2.13 -0.33; O 0.44 -2.07 2.10; O 1.09 -0.45 -2.93; Ti 0.33 1.51 -2.90; O -3.26 -0.06 -0.46; Ti -1.71 1.37 2.46; Ti -0.32 -3.31 0.71; Ti 2.15 -1.29 2.55; Ti 1.29 -2.28 -2.46"}}}}, "charges_with_no_value": {"−1": "In r²SCAN an electron lies in the film, away from the guest, in most or all of the cells.", "0": "In r²SCAN an electron lies in the film, away from the guest, in most or all of the cells.", "+1": "In r²SCAN an electron lies in the film, away from the guest, in most or all of the cells.", "+2": "In r²SCAN an electron lies in the film, away from the guest, in most or all of the cells.", "+4": "In r²SCAN a hole lies in the film, or in a new bond between its anions, in most or all of the cells.", "+5": "In r²SCAN a hole lies in the film, or in a new bond between its anions, in most or all of the cells."}, "doubts": ["Some of these results are doubtful; see the notes after them."], "notes_on_the_results": {"doubts": ["At charge +3 in cell 2, the film ends 0.10 eV lower in r²SCAN once the guest is taken out again, and that gain isn't counted.", "At charge +3 in cell 3, the film ends 0.46 eV lower in r²SCAN once the guest is taken out again, and that gain isn't counted."]}, "run_times": ["the guest's starting places, by geometry alone, 3 runs: 5 to 9 s each on 4 vCPUs (AMD EPYC, AMD EPYC 9755).", "relaxations with a learned potential, and not DFT, 42 runs (109 atoms): 4 to 24 s each on one shared H100.", "relaxations at each charge, in r²SCAN at the searches' cutoff, in our DFT code (109 atoms): 78 s on one H200.", "relaxations at each charge, in r²SCAN at the searches' cutoff, in our DFT code, 7 runs (109 atoms): 2 to 227 s each on 4 vCPUs (AMD EPYC, AMD EPYC 9755).", "single points in r²SCAN, then r²SCAN+rVV10, then PBEsol, with the search for lower states, in our DFT code, 6 runs (108 to 109 atoms): 77 to 205 s each on 8 vCPUs (AMD EPYC, AMD EPYC 9755).", "single points in HSE06, then DD-PBE0, with the search for lower states, in our DFT code, 3 runs (108 atoms): 14 to 15 s each on one H200.", "relaxations of the film with the guest taken out, in r²SCAN at the searches' cutoff, in our DFT code, 4 runs (108 atoms): 50 to 221 s each on 4 vCPUs (AMD EPYC 9755).", "single points in r²SCAN, with the search for lower states, in our DFT code, 4 runs (108 atoms): 79 to 187 s each on 8 vCPUs (AMD EPYC 9755).", "single points in HSE06, then DD-PBE0, with the search for lower states, in our DFT code, 3 runs (109 atoms): 17 to 29 s each on one H100.", "relaxations at each charge, in r²SCAN at the searches' cutoff, in our DFT code, 2 runs (109 atoms): 97 to 101 s each on one H100.", "the free atom in r²SCAN, in our DFT code (1 atoms): 50 s on 8 vCPUs (AMD EPYC).", "the free atom in r²SCAN+rVV10, in our DFT code (1 atoms): 84 s on 8 vCPUs (AMD EPYC).", "the free atom in PBEsol, in our DFT code (1 atoms): 26 s on 8 vCPUs (AMD EPYC).", "the free atom in HSE06, in our DFT code (1 atoms): 40 s on 8 vCPUs (AMD EPYC).", "the free atom in DD-PBE0, in our DFT code (1 atoms): 28 s on 8 vCPUs (AMD EPYC).", "the guest's own crystal, relaxed in r²SCAN, in our DFT code (2 atoms): 26 s on 8 vCPUs (AMD EPYC).", "the guest's own crystal, relaxed in r²SCAN+rVV10, in our DFT code (2 atoms): 35 s on 8 vCPUs (AMD EPYC).", "the guest's own crystal, relaxed in PBEsol, in our DFT code (2 atoms): 16 s on 8 vCPUs (AMD EPYC)."]}